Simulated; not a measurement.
{"formula": "V2CAs", "space_group": "P6_3/mmc", "property": "plasma frequency and Fermi velocity", "method": {"name": "r²SCAN", "program": "The DFT code and BoltzTraP2 26.3.1", "known_error": "In our tests on 28 metals, its plasma frequencies missed the measured ones by 13% in the median and were mostly too high, most of all in the magnets Fe and FeSn, at 1.7 and 2.6 times the measured."}, "notes": ["BoltzTraP2 interpolated the bands from 2790 irreducible k-points. The sums over the Fermi surface are at 300 K, without spin–orbit coupling. The plasma frequency is Drude's, unscreened. All electrons are taken to have one mean free path λ, which isn't calculated. Correlations that make electrons heavier are left out."], "caution": "Some of these results are doubtful; see the notes after them.", "structure": {"cell": {"a": 3.11, "c": 11.244}, "sites": [["V", "4f", "1/3", "2/3", 0.5915], ["C", "2a", 0, 0, 0], ["As", "2c", "1/3", "2/3", 0.25]], "relaxed_in": "r²SCAN", "starting_structure": "a calculated one from the Materials Project"}, "values": {"plasma_frequency_eV": 4.03, "rms_fermi_velocity_1e5_m_per_s": 3.49, "resistivity_times_mean_free_path_1e-16_ohm_m2": 11.7, "lowest_plasma_frequency_eV": 3.72, "highest_plasma_frequency_eV": 4.58, "resistivity_times_mean_free_path_along_best_axis_1e-16_ohm_m2": 9.35, "resistivity_times_mean_free_path_along_worst_axis_1e-16_ohm_m2": 13.4}, "ground_state": {"method": "r²SCAN", "program": "dft", "energy_above_hull_meV_per_atom": 12, "magnetic_order": "none"}, "notes_on_the_results": {"notes": ["The plasma frequency is 3.72 eV in the ab plane and 4.58 along c, with a root mean square of 4.03.", "The resistivity times λ is 13.4 × 10⁻¹⁶ Ω m² in the ab plane and 9.35 along c, with a harmonic mean of 11.7.", "These figures aren't quite converged: between the two densest k-meshes that were used, the lowest, the middle and the highest plasma frequency differ by 0.00, 0.00 and 0.29 eV, and their root mean square by 3%."]}, "run_times": {"this_property": ["r²SCAN single point with band energies, 2 runs (8 atoms, 676 k-points): 8 s (bands at 81 k-points) and 12 s (bands at 192 k-points) on 4 vCPUs (AMD EPYC).", "r²SCAN single point with band energies, 8 runs (8 atoms, 676 k-points): from 6 s (bands at 320 k-points) to 27 s (bands at 1,183 k-points) on 16 vCPUs, summing to 2.0 min.", "BoltzTraP2, band interpolation and Boltzmann transport, 5 runs (8 atoms): from 4 s (6 bands, 81 irreducible k-points) to 67 s (6 bands, 2,790 irreducible k-points) on 4 vCPUs (Intel Xeon), summing to 92 s.", "Together these used 39 vCPU-minutes."]}}